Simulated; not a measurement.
{"material": "amorphous C₅₈H₄₂ at 2.240 g/cm³", "family": "covalent amorphous films", "design": {"base": "C", "second": "H", "second_percent": 42, "third": null, "third_percent": 0, "fourth": null, "fourth_percent": 0, "packing": 91}, "nominal_atomic_percent": {"C": 58.0, "H": 42.0}, "method": "One cell of this glass, which learned potentials quenched from the melt and DFT then relaxed. One cell's values scatter about the glass's. Springs hindered gas molecules from forming while it was hot, and where there is Si they also hinder any O from bonding to C or H. The density is an input. So fast a quench leaves far more dangling bonds than a real film has, and the composition may really crystallise or unmix. VASP then calculated the cells in r²SCAN+rVV10 at one k-point, without spin. A cell counts as relaxed if no force is over 0.15 eV/Å. A learned potential proposes how the ions follow a strain or a field, and directions in which it slides are pinned. That can leave one cell's modulus a fifth too high. The moduli are Voigt's averages, an upper bound. Neighbours are counted within 0.4 Å of the sum of their covalent radii but not across four-membered rings, and their means are over the atoms other than hydrogen. The mean bond length averages each kind of bond's median, and leaves out bonds to hydrogen. The formation energy is from the elements' crystals and molecules, whose runs had their own cutoff and k-meshes, with no correction. The electrons' responses are plain r²SCAN's. The spectrum is of independent electrons on a finer mesh, with the empty bands raised by HSE06's shift. The index is at 633 nm, from ε∞ in a finite field, with that spectrum's dispersion. A defect's absorption can pull a cell's index below √ε∞.", "check_against_measurements": {"summary": "Against measurements on deposited films, at their measured densities, this method's mean error, and its root-mean-square error in a change, were: Young's modulus 15% high and 31% (9 cases, and 4 with no value); index 31% high and 76% (10 cases, and 7 with no value); dielectric constant κ 4% low and 23% (13 cases, and 1 with no value). Over amorphous materials of all sorts, they were 1% high and 2% for 50 bond lengths, and 1% high and 13% for 53 coordination numbers. The index did no better than predicting no change. No formation energy or thermal conductivity was compared.", "properties": {"Young's modulus": {"bar": "missed, with an error in a change of 31%, against a bar of 22% and 143% for predicting no change", "least_change_taken_as_resolved": "37%"}, "dielectric constant κ": {"bar": "missed, with an error in a change of 23%, against a bar of 15% and 40% for predicting no change", "least_change_taken_as_resolved": "27%"}, "mean bond length": {"bar": "missed, with an error in a change of 2.7% among films, against a bar of 2% and 22% for predicting no change", "least_change_taken_as_resolved": "4%"}, "mean coordination number": {"bar": "missed, with an error in a change of 13% (15% among films), against a bar of 10% and 69% for predicting no change", "least_change_taken_as_resolved": "17%"}}, "failed": {"refractive index": "an error in a change of 76%, against a bar of 3.5% and 18% for predicting no change"}}, "atoms_in_the_cell": {"C": 83, "H": 60}, "density_g_per_cm3": 2.24, "youngs_modulus_gpa": 262.831, "mean_coordination": 3.639, "mean_bond_length_angstrom": 1.5, "formation_energy_ev_per_atom": 0.222, "pressure_gpa": 18.443, "bulk_modulus_gpa": 200.606, "shear_modulus_gpa": 102.537, "failures": [], "structure_from_the_learned_potential": {"cubic_cell_side_angstrom": 9.22, "positions_angstrom": {"C": [[1.688, 6.002, 6.806], [1.457, 2.643, 4.172], [3.704, 0.349, 7.953], [0.841, 9.041, 4.934], [5.535, 3.441, 4.916], [9.158, 4.794, 1.462], [3.416, 6.119, 3.175], [0.506, 7.148, 9.186], [9.188, 7.105, 2.86], [3.749, 1.765, 2.129], [8.54, 5.023, 7.025], [2.663, 3.742, 8.218], [4.378, 7.293, 0.198], [7.883, 0.045, 7.03], [6.046, 7.748, 2.485], [5.22, 7.693, 4.733], [6.317, 8.537, 1.217], [8.965, 6.817, 4.332], [8.733, 0.051, 1.502], [0.001, 8.617, 2.699], [3.11, 7.364, 2.587], [6.768, 8.923, 6.234], [3.752, 4.878, 5.565], [1.298, 3.778, 7.675], [0.467, 2.257, 1.94], [7.769, 6.288, 7.242], [3.779, 8.497, 2.776], [4.286, 4.872, 0.406], [2.961, 1.487, 7.561], [8.397, 1.538, 1.665], [6.116, 2.372, 2.048], [6.544, 6.416, 6.332], [6.109, 3.029, 0.781], [3.21, 0.377, 1.958], [6.314, 7.77, 5.734], [0.704, 5.149, 7.549], [1.258, 2.252, 0.616], [8.328, 7.029, 0.501], [1.487, 3.581, 9.198], [5.108, 1.705, 2.601], [8.089, 1.31, 7.305], [0.943, 1.6, 3.223], [0.466, 2.89, 5.254], [3.483, 4.951, 8.238], [5.491, 0.789, 3.715], [1.583, 0.347, 6.017], [1.378, 7.27, 6.24], [1.137, 5.852, 8.83], [7.054, 5.537, 2.126], [0.149, 3.686, 2.501], [4.421, 4.939, 6.943], [5.447, 3.994, 0.16], [4.862, 2.355, 5.676], [4.555, 1.123, 4.886], [7.385, 6.482, 8.678], [3.426, 2.589, 8.119], [8.127, 3.415, 3.336], [7.762, 8.438, 0.724], [0.813, 2.661, 6.729], [2.252, 8.369, 6.599], [7.145, 4.587, 3.259], [3.243, 7.28, 8.584], [1.382, 3.898, 3.339], [1.751, 1.483, 6.762], [4.632, 5.56, 3.26], [0.573, 0.311, 3.627], [4.801, 6.171, 0.922], [7.004, 1.049, 3.803], [1.213, 4.879, 0.703], [5.244, 6.166, 7.068], [8.404, 6.189, 1.809], [8.617, 2.478, 7.311], [8.476, 3.19, 4.784], [5.649, 6.257, 2.187], [2.546, 6.106, 8.154], [2.749, 8.497, 8.018], [5.123, 8.514, 3.439], [7.911, 3.77, 7.584], [4.929, 0.28, 8.583], [7.418, 2.057, 2.714], [0.638, 7.651, 5.166], [4.523, 4.384, 4.326], [5.224, 8.433, 0.202]], "H": [[5.475, 2.091, 6.541], [3.933, 2.694, 6.087], [7.162, 5.135, 4.188], [5.457, 6.257, 8.106], [8.461, 7.05, 6.918], [3.831, 3.727, 3.797], [3.556, 1.161, 4.461], [3.156, 8.206, 6.001], [2.899, 4.209, 5.622], [6.893, 2.644, 0.145], [0.677, 1.67, 9.123], [3.728, 2.325, 1.205], [6.982, 7.681, 3.027], [6.586, 7.209, 8.642], [4.492, 0.309, 5.593], [9.114, 5.766, 4.539], [0.991, 6.767, 2.719], [5.617, 1.113, 8.557], [2.144, 0.359, 2.134], [6.163, 2.957, 4.217], [2.251, 3.996, 2.7], [7.661, 3.295, 5.458], [2.029, 5.168, 1.364], [7.719, 8.892, 8.969], [7.855, 3.896, 8.653], [1.306, 4.768, 3.975], [5.303, 6.661, 4.421], [8.622, 8.552, 7.349], [2.597, 5.665, 3.688], [6.935, 4.907, 1.276], [8.461, 4.358, 0.754], [6.252, 0.364, 1.497], [6.933, 5.57, 9.018], [6.649, 5.708, 5.52], [7.548, 0.12, 3.67], [2.441, 2.452, 4.591], [4.248, 7.688, 5.216], [1.154, 7.633, 0.692], [5.027, 4.057, 7.053], [2.231, 7.441, 1.972], [8.642, 4.915, 5.956], [4.579, 7.008, 6.906], [4.392, 2.546, 8.564], [0.493, 7.807, 8.326], [1.905, 8.911, 8.598], [3.331, 0.097, 0.923], [6.172, 4.015, 5.57], [2.172, 1.705, 0.701], [2.061, 5.378, 6.033], [7.938, 7.063, 4.594], [0.368, 0.126, 0.804], [8.074, 1.827, 0.673], [6.19, 4.129, 3.165], [3.136, 2.316, 2.83], [3.408, 5.874, 5.353], [6.896, 3.644, 7.23], [3.635, 4.392, 1.14], [7.342, 1.404, 4.763], [6.247, 0.581, 5.951], [5.87, 4.21, 8.426]]}}, "structure_relaxed_by_dft": {"cubic_cell_side_angstrom": 9.22, "positions_angstrom": {"C": [[1.664, 5.999, 6.784], [1.495, 2.692, 4.161], [3.732, 0.402, 7.913], [0.808, 9.052, 4.921], [5.637, 3.449, 4.992], [9.14, 4.797, 1.447], [3.452, 5.999, 3.19], [0.499, 7.171, 9.169], [0.008, 7.09, 2.842], [3.821, 1.562, 1.93], [8.502, 5.0, 7.045], [2.637, 3.777, 8.224], [4.392, 7.381, 0.111], [7.861, 0.015, 7.086], [6.068, 7.734, 2.543], [5.177, 7.703, 4.762], [6.316, 8.532, 1.257], [8.98, 6.782, 4.305], [8.753, 0.064, 1.486], [0.026, 8.627, 2.697], [3.423, 6.979, 2.141], [6.852, 8.911, 6.144], [3.757, 4.793, 5.645], [1.274, 3.793, 7.667], [0.464, 2.28, 1.914], [7.752, 6.278, 7.239], [3.824, 8.359, 2.636], [4.2, 4.938, 0.495], [2.957, 1.534, 7.508], [8.398, 1.545, 1.652], [6.097, 2.381, 2.062], [6.535, 6.412, 6.322], [6.052, 3.077, 0.816], [3.288, 0.172, 1.979], [6.316, 7.766, 5.728], [0.678, 5.164, 7.545], [1.255, 2.256, 0.608], [8.327, 7.041, 0.498], [1.473, 3.585, 9.187], [5.111, 1.651, 2.572], [8.13, 1.275, 7.333], [1.109, 1.58, 3.157], [0.495, 2.911, 5.221], [3.463, 4.984, 8.279], [5.476, 0.771, 3.707], [1.555, 0.36, 6.002], [1.352, 7.278, 6.219], [1.141, 5.875, 8.824], [7.046, 5.55, 2.109], [0.153, 3.687, 2.48], [4.424, 4.92, 7.016], [5.4, 4.095, 0.257], [5.03, 2.319, 5.734], [4.581, 1.162, 4.893], [7.373, 6.495, 8.677], [3.412, 2.632, 8.083], [8.131, 3.41, 3.319], [7.756, 8.447, 0.752], [0.791, 2.678, 6.703], [2.243, 8.397, 6.557], [7.135, 4.569, 3.232], [3.262, 7.339, 8.53], [1.397, 3.928, 3.312], [1.728, 1.495, 6.756], [4.66, 5.465, 3.353], [0.528, 0.284, 3.639], [4.53, 6.333, 1.142], [6.995, 1.049, 3.792], [1.193, 4.885, 0.693], [5.235, 6.159, 7.061], [8.412, 6.196, 1.801], [8.609, 2.47, 7.302], [8.502, 3.187, 4.75], [5.662, 6.25, 2.266], [2.523, 6.13, 8.148], [2.766, 8.548, 7.95], [5.11, 8.483, 3.444], [7.885, 3.743, 7.633], [4.946, 0.352, 8.56], [7.415, 2.062, 2.709], [0.616, 7.632, 5.159], [4.573, 4.325, 4.427], [5.235, 8.489, 0.193]], "H": [[5.721, 1.982, 6.515], [4.16, 2.657, 6.247], [7.113, 5.11, 4.168], [5.453, 6.31, 8.092], [8.457, 7.022, 6.896], [3.915, 3.636, 3.889], [3.584, 1.32, 4.488], [3.113, 8.234, 5.907], [2.909, 4.114, 5.712], [6.85, 2.734, 0.171], [0.691, 1.656, 9.114], [3.95, 1.84, 0.883], [7.014, 7.7, 3.075], [6.576, 7.221, 8.652], [4.456, 0.334, 5.58], [9.139, 5.729, 4.528], [1.047, 6.791, 2.658], [5.632, 1.192, 8.534], [2.044, 1.158, 2.833], [6.26, 3.002, 4.266], [2.273, 4.021, 2.673], [7.702, 3.263, 5.447], [1.991, 5.156, 1.374], [7.666, 8.933, 9.02], [7.855, 3.877, 8.704], [1.325, 4.816, 3.926], [5.181, 6.662, 4.499], [8.323, 8.473, 7.67], [2.604, 5.852, 3.824], [6.92, 4.933, 1.251], [8.432, 4.36, 0.748], [6.277, 0.343, 1.572], [6.915, 5.586, 9.025], [6.654, 5.715, 5.498], [7.528, 0.122, 3.686], [2.484, 2.539, 4.574], [4.223, 7.774, 5.271], [1.143, 7.668, 0.672], [5.034, 4.039, 7.159], [2.482, 7.073, 1.611], [8.596, 4.865, 5.976], [4.551, 6.972, 6.852], [4.398, 2.636, 8.496], [0.492, 7.812, 8.293], [1.894, 8.975, 8.514], [2.483, 9.163, 1.287], [6.254, 4.039, 5.652], [2.187, 1.733, 0.692], [1.994, 5.378, 5.985], [7.936, 7.003, 4.533], [0.355, 0.12, 0.749], [8.059, 1.835, 0.659], [6.183, 4.103, 3.111], [3.156, 2.329, 2.333], [3.415, 5.781, 5.393], [6.854, 3.62, 7.307], [3.554, 4.385, 1.176], [7.335, 1.426, 4.746], [6.389, 0.564, 5.771], [5.843, 4.331, 8.535]]}}, "run_times": ["melt and quenches on learned NEPs in LAMMPS, and an anneal on PET-MAD-S 1.6, 6 runs (142 to 143 atoms): 9,746 to 14,778 s each on 4 vCPUs (AMD EPYC).", "r²SCAN+rVV10 relaxation in VASP, 6 runs (142 to 143 atoms): 367 to 1,690 s each on 16 vCPUs (AMD EPYC).", "r²SCAN response to a field in VASP, with no result, 2 runs: 57 to 92 s each on 16 vCPUs (AMD EPYC).", "r²SCAN+rVV10 elastic constants in VASP, 6 runs (142 to 143 atoms): 639 to 1,437 s each on 16 vCPUs (AMD EPYC).", "HSE06 levels in VASP, 4 runs (143 atoms): 78 to 194 s each on 16 vCPUs (AMD EPYC, Intel Xeon).", "r²SCAN optical spectrum in VASP, 4 runs (143 atoms): 308 to 580 s each on 16 vCPUs (AMD EPYC).", "r²SCAN response to a field in VASP, 2 runs (143 atoms): 927 to 1,244 s each on 16 vCPUs (AMD EPYC).", "r²SCAN+rVV10 force constants in VASP, 2 runs (143 atoms): 643 to 673 s each on 16 vCPUs (AMD EPYC)."]}